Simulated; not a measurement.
{"formula": "FePt2Ag", "space_group": "P4/mmm", "property": "magnetic ground state among collinear orders", "method": {"name": "r²SCAN", "program": "dft", "known_error": "On metals of V to Ni other than oxides and halides in our tests, it told rightly whether a magnet has a net moment or is an antiferromagnet in 82 of 96, made strong magnets' net moments 14% too large on average, and gave moments to 13 of 22 that have no magnetic order. Its competing phases and elements may have used any of our builds. Put on one zero, their energies agreed within 0.13 meV per atom in nine of ten, but about one magnetic run in fifty ended in another state."}, "notes": ["The moments are spins alone, and a site's is that within a sphere whose radius is about 0.4 of its atom's shortest bond.", "The values with spin–orbit coupling rest on a further run, with no atom moved and the spins started along c. All the others leave it out.", "r²SCAN puts the magnetic metals Cr, Fe and Co too low in energy beside many of their compounds, so one that has been made can seem unstable, most of all where that element is among its competing phases.", "Plain r²SCAN's moments in the antiferromagnetic metals that we tested were about right where the measured ones are large, but 1 to 2 μB too high where those are about 2 μB or less. Plain r²SCAN also gives moments, small or large, to many metals that have no magnetic order."], "caution": "Some of these results are doubtful; see the notes after them.", "structure": {"cell": {"a": 2.833, "c": 7.528}, "sites": [["Fe", "1a", 0, 0, 0], ["Pt", "2h", 0.5, 0.5, 0.2216], ["Ag", "1b", 0, 0, 0.5]], "relaxed_in": "r²SCAN", "starting_structure": "a calculated one from the Alexandria database"}, "values": {"magnetic_order": "antiferromagnetic", "kind_of_order_is_decided_in_this_method": false, "net_moment_μB_per_formula_unit": 0.0, "site_moments_μB": {"Fe": [3.42, -3.42]}, "with_spin_orbit": {"sizes_of_spin_moments_μB": {"Fe": 3.4}}, "without_it_on_the_same_k_points": {"sizes_of_spin_moments_μB": {"Fe": 3.42}}, "list_of_orders": [{"order": "the ground state's order (spins opposed in all of the Fe–Fe pairs at 2.83 Å and none at 7.57 Å)", "energy_meV_per_magnetic_atom": -6.2}, {"order": "parallel spins", "energy_meV_per_magnetic_atom": 0}, {"order": "spins opposed in none of the Fe–Fe pairs at 2.83 Å and half at 7.57 Å", "energy_meV_per_magnetic_atom": 18.4}, {"order": "spins opposed in none of the Fe–Fe pairs at 2.83 Å and all at 7.57 Å", "energy_meV_per_magnetic_atom": 31}]}, "ground_state": {"method": "r²SCAN", "program": "dft", "energy_above_hull_meV_per_atom": 11}, "notes_on_the_results": {"notes": ["By their coarse meshes of k-points, the list's energies can be several meV off.", "The magnetic order is undecided, since the lowest states are too close to rank with confidence. One of them has a net moment of 4.1 μB per formula unit, and the values are for another. Spins are opposed in all of the Fe–Fe pairs at 2.83 Å and in none at 4.01 Å. The spins form alternating (110) layers, 2.0 Å apart.", "This is the lowest state found from 11 collinear starts. The list's distances and energies, per Fe, are from rougher runs with fewer k-points, on the structure relaxed from parallel spins. With the two compared states relaxed and with the full k-points, this state lies 2.9 meV per Fe below parallel spins. The list leaves out further states, from +50 up."]}}